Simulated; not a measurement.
{"subject": "Segregation of P to the coincidence interface of Rh(111) with Ti-terminated TiN(111)", "series": ["Guests at the coincidence interface of Rh(111) with Ti-terminated TiN(111), in which the guest changes", "P at the interfaces of Rh (fcc), in which the other material or the faces that meet changes"], "method": "Plane-wave PAW r²SCAN, at a cutoff of 510 eV, with no spin–orbit coupling, zero-point energy or entropy. The periodic cell has 187 sites and one guest for every 1.00 nm² of the interface, 10.7 Å from its images. Its size is fixed, and its second interface, whose atoms are held, is 13.2 Å away across the Rh. The learned potential PET-MAD proposed forms at the interface from 72 starts. r²SCAN relaxed 8 of those forms, mostly the likeliest to be lowest. The perfect crystal, in a cell of 108 sites, was searched likewise. The starts had the guest both on sites and in holes, and an atom that it replaces goes to the perfect crystal. A guest beside a vacancy wasn't tried, and a large one may lie lower there. Nor was it tried on the sites of the TiN or inside that, where it may lie lower. Relaxations ran to 0.015 eV/Å, looser than the program's default, on 4 k-points with a Gaussian smearing of 0.25 eV. Each energy is a single point on 25 k-points, at a smearing of 0.15 eV, with a search for lower electronic states, extrapolated to no smearing. In those the program solves a few k-points and interpolates to the rest, which isn't its default, and the search's trials take a coarser mesh. The other cells' meshes are about as dense. The other methods are such single points on r²SCAN's lowest structures, scaled to their own volume of Rh: PBEsol (480 eV, lengths × 0.9943) and RPBE (480 eV, lengths × 1.0142). Neighbours are an element's atoms up to 1.25 times as far as its nearest. A segregation energy is a form's energy less that of the guest's lowest form in the perfect crystal, so a negative one means that the interface binds it. Whether the guest would dissolve or precipitate isn't tested.", "known_errors": "In our tests on 6 cases at interfaces, twice the area moved the lowest segregation energy by 0.04 eV on average (8% of the mean size, and at most 0.11 eV), and the change in the work of separation by 0.07 eV on average (8% of the mean size, and at most 0.18 eV). Harder searches on other potentials found a form over 0.05 eV lower, in the bulk or at the interface, in none of 20 random cases, and on the faces in 4 of 20. None of those tests had a compound wire or SiO2. ", "lab_check": "Too few measurements could be compared to pass or fail our segregation energies at interfaces. Against the only one, a loosely measured enthalpy at Al's interface with Al₂O₃, r²SCAN bound the guest too weakly, by 57% of the measured size.", "clean_interface": {"method": "r²SCAN", "surface_cells_of_wire_and_partner": [16, 13], "angle_between_their_shortest_lattice_vectors_deg": 13.9, "wire_strain_percent": 0, "partner_principal_strains_percent": [-0.4, -0.4], "wire_thickness_A": 13.2, "partner_thickness_A": 9.4, "wire_atoms_in_a_full_layer": 16, "wire_atoms_added_at_the_interface": 0, "wires_outer_layers": [{"atoms": 16, "spacing_from_the_partners_first_layer_A": 2.15}], "pairs_across_the_interface": {"Rh-N": {"shortest_A": 3.32}, "Rh-Ti": {"shortest_A": 2.34, "within_3.62_A": {"pairs_per_nm2": 54.0, "mean_A": 2.91}}}, "work_of_separation_J_m2": 5.56, "work_of_parting_one_layer_within_the_wire_J_m2": 3.4, "found_by": "learned potentials' searches over translations and the number of the wire's atoms, with the lowest forms relaxed in r²SCAN. The orientation and termination were chosen, and the interface was kept sharp."}, "in_the_perfect_crystal": [{"form": "in place of Rh", "r²SCAN": {"site_without_the_guest": {"neighbours": "12 Rh at a mean 2.69 Å", "Voronoi_volume_A3": 13.7}, "guest_to_neighbours_A": {"Rh": [2.51, 2.52, 2.52, 2.54, 2.65, 2.65, 2.69, 2.69, 2.81, 2.82, 2.83, 2.85]}, "guest_Voronoi_volume_A3": 13.4, "largest_move_of_the_host_A": 0.03, "guest_Bader_charge_e": -0.08}}, {"form": "interstitial", "r²SCAN": {"nearest_site_of_the_clean_cell_A": 1.9, "guest_to_neighbours_A": {"Rh": [2.15, 2.15, 2.15, 2.15, 2.15, 2.15]}, "guest_Voronoi_volume_A3": 9.9, "largest_move_of_the_host_A": 0.25, "guest_Bader_charge_e": 0.57, "above_the_lowest_eV": 1.03}}], "at_the_interface": [{"form": "in place of Rh, 1.2 Å from the plane", "such_places_per_nm2": 3.0, "r²SCAN": {"site_without_the_guest": {"neighbours": "1 Ti at a mean 2.34 Å and 9 Rh at a mean 2.68 Å", "Voronoi_volume_A3": 14.0}, "guest_off_that_site_A": 0.44, "guest_to_neighbours_A": {"Rh": [2.34, 2.35, 2.39, 2.62, 2.66, 2.72, 2.72, 2.73, 2.74], "Ti": [2.47]}, "guest_Voronoi_volume_A3": 12.8, "largest_move_of_the_host_A": 0.22, "guest_Bader_charge_e": -0.3, "segregation_energy_eV": -0.62}}, {"form": "in place of Rh, 1.1 Å from the plane", "such_places_per_nm2": 3.0, "r²SCAN": {"site_without_the_guest": {"neighbours": "1 Ti at a mean 2.37 Å and 9 Rh at a mean 2.71 Å", "Voronoi_volume_A3": 14.1}, "guest_off_that_site_A": 0.37, "guest_to_neighbours_A": {"Rh": [2.4, 2.4, 2.41, 2.44, 2.44, 2.65, 2.8, 2.96], "Ti": [2.65, 3.15, 3.28]}, "guest_Voronoi_volume_A3": 13.1, "largest_move_of_the_host_A": 0.52, "guest_Bader_charge_e": -0.3, "segregation_energy_eV": -0.29}}, {"form": "in place of Rh, 1.1 Å from the plane (the roomiest site)", "such_places_per_nm2": 3.0, "r²SCAN": {"site_without_the_guest": {"neighbours": "2 Ti at a mean 2.62 Å, 9 Rh at a mean 2.71 Å and 2 N at a mean 3.71 Å", "Voronoi_volume_A3": 14.2}, "guest_off_that_site_A": 0.37, "guest_to_neighbours_A": {"Rh": [2.38, 2.46, 2.46, 2.48, 2.5, 2.68, 2.72, 2.93, 2.94], "Ti": [2.68, 3.02]}, "guest_Voronoi_volume_A3": 13.4, "largest_move_of_the_host_A": 0.35, "guest_Bader_charge_e": -0.33, "segregation_energy_eV": -0.17}}, {"form": "in place of Rh, 3.4 Å from the plane (the tightest site)", "such_places_per_nm2": 1.0, "r²SCAN": {"site_without_the_guest": {"neighbours": "12 Rh at a mean 2.68 Å", "Voronoi_volume_A3": 13.7}, "guest_to_neighbours_A": {"Rh": [2.42, 2.42, 2.43, 2.67, 2.69, 2.72, 2.73, 2.76, 2.77, 2.84, 2.86, 2.86]}, "guest_Voronoi_volume_A3": 13.4, "largest_move_of_the_host_A": 0.06, "guest_Bader_charge_e": -0.1, "segregation_energy_eV": -0.16}}, {"form": "in place of Rh, 1.0 Å from the plane", "such_places_per_nm2": 3.0, "r²SCAN": {"site_without_the_guest": {"neighbours": "3 Ti at a mean 2.73 Å, 9 Rh at a mean 2.71 Å and 3 N at a mean 3.72 Å", "Voronoi_volume_A3": 14.1}, "guest_to_neighbours_A": {"Rh": [2.45, 2.45, 2.53, 2.6, 2.6, 2.61, 2.64, 2.8, 2.95], "Ti": [2.79, 2.79, 3.18]}, "guest_Voronoi_volume_A3": 13.5, "largest_move_of_the_host_A": 0.21, "guest_Bader_charge_e": -0.41, "segregation_energy_eV": -0.14}}, {"form": "in place of Rh, 1.1 Å from the plane", "such_places_per_nm2": 3.0, "r²SCAN": {"site_without_the_guest": {"neighbours": "2 Ti at a mean 2.62 Å, 9 Rh at a mean 2.72 Å and 3 N at a mean 3.88 Å", "Voronoi_volume_A3": 14.2}, "guest_off_that_site_A": 0.37, "guest_to_neighbours_A": {"Rh": [2.44, 2.44, 2.47, 2.48, 2.54, 2.58, 2.78, 2.81, 2.89], "Ti": [2.73, 3.08]}, "guest_Voronoi_volume_A3": 13.5, "largest_move_of_the_host_A": 0.23, "guest_Bader_charge_e": -0.32, "segregation_energy_eV": -0.12}}], "lowest_form": {"segregation_energy_eV": {"r²SCAN": -0.62, "PBEsol": -0.65, "RPBE": -0.61}, "agreement": "The methods agree on the sign. In r²SCAN, PBEsol and RPBE the interface binds the guest. They span 0.04 eV, or 6% of the largest."}, "cohesion": {"method": "The cell is parted between its two materials by 13 Å of vacuum, with a dipole correction, and relaxed. The change in the work of separation is the guest's energy on the faces less that in its lowest form at the interface (Rice and Wang's measure), so a positive one strengthens it and a negative one embrittles it. This is ideal brittle parting, with no plasticity, and it matters only as far as the guest gathers there. r²SCAN relaxed 6 of the potential's forms on the faces. The two materials stay joined at the cell's second interface.", "lab_check": "This sort missed its lab check, of the sign of a guest's effect on adhesion. With the guest in the lowest form that counted on either face, r²SCAN (in some cases r²SCAN+rVV10) had the right sign in 12 of 13 cases where it lowers a measured adhesion, and in 6 of 11 where it raises one (3 of 11 before we found values on oxides' faces unsound, and stopped counting them). With the guest kept on the wire's face those were 9 of 13 and 9 of 11. Most of the measurements are loose, and a bare face can be far more reactive than a real one.", "doubts": ["Some of these results are doubtful; see the notes after them."], "with_the_guest_on_the_face_of_the_wire": {"form": "added, 1.6 Å beyond the outermost plane of the face of Rh", "r²SCAN": {"guest_to_neighbours_A": {"Rh": [2.23, 2.23, 2.23]}, "largest_move_of_the_host_A": 0.12, "guest_Bader_charge_e": 0.15, "change_in_work_function_eV": 0.05, "segregation_energy_eV": -1.88}, "change_in_work_of_separation_eV_per_guest": {"r²SCAN": -1.26, "PBEsol": -1.05, "RPBE": -1.18}}, "with_the_guest_on_the_face_of_the_other_material": {"form": "added, 1.8 Å beyond the outermost plane of the face of TiN", "r²SCAN": {"guest_to_neighbours_A": {"Ti": [2.43, 2.44, 2.44]}, "largest_move_of_the_host_A": 0.04, "guest_Bader_charge_e": -1.34, "change_in_work_function_eV": 0.21}}, "notes_on_the_results": {"doubts": ["In r²SCAN, PBEsol and RPBE, on the faces, the cell without the guest is magnetic, and the guest can change its moments.", "The clean Rh parts more easily within itself, so this isn't where the joint would break, and its own atoms may also gain by staying on the other face."]}}, "structure": {"about": "The lowest form at the interface, relaxed in r²SCAN, in Å, from the guest outwards. The interface is normal to z.", "cell": [[10.749, 0.0, 0.0], [-5.375, 9.309, 0.0], [5.375, -3.103, 22.64]], "atoms": "P 0.00 0.00 0.00; Rh 1.34 0.75 -1.77; Rh -0.06 -1.58 -1.74; Rh -1.38 0.79 -1.79; Ti 0.21 0.23 2.45; Rh -1.20 2.29 0.44; Rh 2.61 -0.07 0.50; Rh -1.44 -2.25 0.53; Rh 1.26 -2.36 0.53; Rh -2.69 0.10 0.45; Rh 1.43 2.29 0.47; Rh 2.66 -1.60 -1.75; Rh 0.02 3.13 -1.78; Rh -2.76 -1.53 -1.76; Ti -0.59 -2.69 2.68; Ti -2.72 -0.60 2.67; Ti 2.31 -1.90 2.67; N -1.02 -0.98 3.77; Ti -1.95 2.37 2.66; Ti 3.11 0.97 2.64; Ti 0.97 3.12 2.64; N -0.24 1.88 3.77; N 1.84 -0.24 3.79; Rh 1.30 -0.81 -3.95; Rh -0.03 1.54 -3.96; Rh -1.39 -0.79 -3.95; Rh 4.00 0.75 -1.74; Rh 2.68 3.10 -1.75; Rh -2.67 3.11 -1.75; Rh -1.39 -3.87 -1.73; Rh 1.32 -3.89 -1.74; Rh -4.07 0.80 -1.76; Rh -0.05 -4.63 0.56; Rh 4.00 -2.34 0.56; Rh -3.99 2.42 0.53; Rh 4.06 2.34 0.56; Rh 2.66 1.54 -3.97; Rh -0.04 -3.14 -3.95; N -3.12 1.13 3.81; Rh -2.74 1.55 -3.96; N 1.06 -3.12 3.85; Ti -1.45 0.68 4.98; Ti 0.62 -1.44 5.01; N 2.65 2.62 3.81; Rh 5.35 0.07 0.53; Ti 1.42 1.41 4.99; Rh 2.74 -4.67 0.53; Ti 1.41 -4.79 2.65; Rh 3.98 -0.79 -3.94; Rh 1.32 3.87 -3.95; Rh 2.64 -3.13 -3.94; Rh -1.37 3.87 -3.94; Ti -4.78 1.62 2.65; Rh -2.73 -3.11 -3.94; Rh -4.09 -0.78 -3.94; N -1.85 -3.84 3.83; Rh 5.32 -1.55 -1.75; Rh 4.02 -3.88 -1.75; Ti 5.16 -1.24 2.66; Ti -2.27 -2.18 5.03; N 3.92 -2.40 3.87; N -2.29 4.04 3.84; N 4.73 0.44 3.84; Rh -0.05 -0.04 -6.12; Ti 3.50 -0.73 5.04; Ti -0.63 3.57 5.02; N 0.20 0.23 6.25; Rh -5.39 3.11 -1.73; Ti 4.30 -4.06 2.66; Ti -0.20 -4.32 5.05; Ti -4.36 -0.02 5.04; Rh 1.30 2.29 -6.13; Rh 2.64 -0.04 -6.13; Rh -1.39 2.31 -6.12; Rh 1.29 -2.36 -6.14; Rh -2.75 -0.03 -6.12; Rh -1.42 -2.36 -6.13; Ti 2.69 -3.60 5.04; Ti -3.53 2.83 5.03; N -0.61 -2.64 6.27; N -2.68 -0.49 6.27; Rh -4.07 3.86 -3.94; Rh -5.42 1.55 -3.94; N -1.86 2.36 6.26; N 2.27 -1.92 6.29; Ti 4.32 2.12 5.04; N 3.08 0.94 6.28; Rh 6.68 -2.23 0.53; N 1.03 3.09 6.27; Rh 5.44 -4.65 0.53; N -5.18 3.30 3.82; Rh 5.33 -3.11 -3.94; Ti -1.02 -0.96 7.52; Rh -0.05 4.62 -6.14; Rh 3.98 -2.36 -6.14; Rh -4.08 2.32 -6.13; Rh -4.10 -2.36 -6.13; Ti -0.21 1.91 7.52; Ti 1.85 -0.25 7.53; Rh 6.69 -3.86 -1.74; N 6.80 -1.72 3.86; N 1.45 -4.80 6.29; Ti 5.58 -2.88 5.04; N -4.76 1.65 6.28; Rh -2.74 4.64 -6.14; Rh -5.43 -0.03 -6.13; Ti -3.10 1.17 7.53; Ti 1.04 -3.12 7.54; N 5.16 -1.21 6.30; Ti -6.83 3.79 2.67; Ti 2.68 2.62 7.52; Ti 7.22 -3.40 2.64; Rh -1.41 0.73 -8.27; Rh 1.30 0.70 -8.30; N 5.97 -4.54 3.85; Rh -0.11 -1.62 -8.31; Ti -1.84 -3.82 7.52; N 4.34 -4.07 6.30; Rh -6.75 3.87 -3.94; N -1.44 0.71 8.69; Rh -0.03 3.04 -8.31; Ti 3.93 -2.40 7.57; N 0.61 -1.45 8.73; Rh 2.61 -1.61 -8.34; Rh -2.80 -1.60 -8.30; Ti 4.74 0.47 7.54; N 1.43 1.43 8.72; N -2.25 -2.13 8.72; Rh -2.74 3.10 -8.31; Rh -4.10 0.78 -8.31; Rh 8.06 -4.66 0.55; Rh -5.43 4.63 -6.14; Rh -6.76 2.30 -6.14; N 3.49 -0.73 8.77; Ti -5.16 3.32 7.52; Ti 3.11 -5.27 7.54; N -0.18 -4.32 8.74; N -3.49 2.84 8.72; N 2.73 -3.61 8.77; Ti 0.18 0.22 9.91; N 4.33 2.14 8.74; Rh -1.39 5.39 -8.34; Rh -5.45 -1.58 -8.34; N 7.24 -3.35 6.29; Ti -2.67 -0.44 9.91; Ti -0.64 -2.66 9.92; Ti 6.83 -1.67 7.54; Ti -1.82 2.36 9.91; Ti 2.21 -1.97 9.92; Rh -5.44 3.09 -8.32; Ti 3.07 0.95 9.91; Ti 7.64 -5.02 5.04; Ti 1.08 3.09 9.92; Rh -0.07 1.40 -10.47; Rh -1.52 -0.81 -10.47; Ti 6.01 -4.53 7.54; Rh 1.20 -0.93 -10.58; Rh -4.12 5.39 -8.34; Rh -6.77 0.75 -8.34; N 5.60 -2.83 8.77; N 6.42 0.02 8.73; Rh -2.72 1.55 -10.47; Rh 2.61 1.41 -10.60; Rh -0.18 -3.16 -10.60; Ti 1.48 -4.82 9.91; Ti -4.75 1.70 9.92; Rh -8.12 4.62 -6.13; Ti 5.16 -1.10 9.92; Rh 1.28 3.74 -10.60; Rh -1.33 3.82 -10.58; Rh 3.90 -0.86 -10.63; Rh -4.18 -0.75 -10.58; Rh 2.63 -3.19 -10.63; Rh -2.85 -3.15 -10.60; N 4.78 -5.74 8.73; Ti 4.44 -4.10 9.92; Rh -4.07 3.87 -10.60; Rh -5.42 1.55 -10.60; Rh -8.11 3.05 -8.32; Rh -6.81 5.38 -8.32; Rh 5.28 -3.13 -10.63; N 9.30 -5.50 6.28; N 7.67 -4.99 8.74; Ti 7.27 -3.31 9.91; Rh -6.81 3.81 -10.63; Rh -9.47 5.37 -8.34; Ti 9.31 -5.50 9.90"}, "run_times": ["relaxations with the learned potential PET-MAD, which propose the guest's sites, 3 runs (108 to 187 atoms): 115 to 504 s each on 16 vCPUs (AMD EPYC, Intel Xeon).", "r²SCAN relaxation, 3 runs (108 to 109 atoms): 135 to 437 s each on 8 vCPUs (AMD EPYC, Intel Xeon).", "r²SCAN single point, with a search for lower electronic states, in the DFT code, 6 runs (108 to 188 atoms): 35 to 129 s each on one H200.", "r²SCAN single point, with a search for lower electronic states, in the DFT code, 7 runs (108 to 187 atoms): 464 to 2,339 s each on 16 vCPUs (AMD EPYC, Intel Xeon).", "PBEsol stresses of the perfect crystal, for its lattice, in the DFT code (1 atoms): 6 s on 16 vCPUs (AMD EPYC).", "PBEsol single point, with a search for lower electronic states, in the DFT code (108 atoms): 154 s on 16 vCPUs (AMD EPYC).", "PBEsol single point, with a search for lower electronic states, in the DFT code (108 atoms): 25 s on one H100.", "RPBE stresses of the perfect crystal, for its lattice, in the DFT code (1 atoms): 5 s on 16 vCPUs (AMD EPYC).", "RPBE single point, with a search for lower electronic states, in the DFT code (108 atoms): 328 s on 16 vCPUs (AMD EPYC).", "RPBE single point, with a search for lower electronic states, in the DFT code, 5 runs (108 to 188 atoms): 24 to 74 s each on one H200.", "r²SCAN relaxation, 6 runs (187 to 188 atoms): 13 to 60 s each on one H200.", "r²SCAN relaxation, 10 runs (187 to 188 atoms): 304 to 612 s each on 16 vCPUs (AMD EPYC, Intel Xeon).", "r²SCAN single point, with a search for lower electronic states, in the DFT code, in which at least one calculation stopped for want of memory (187 atoms): 2,153 s on 16 vCPUs (AMD EPYC).", "PBEsol single point, with a search for lower electronic states, in the DFT code, 5 runs (187 to 188 atoms): 42 to 77 s each on one H200.", "r²SCAN relaxation (187 atoms): 62 s on one H100.", "r²SCAN relaxation, in which at least one calculation stopped for want of memory, 2 runs: 1,543 to 1,555 s each on 16 vCPUs (Intel Xeon).", "r²SCAN relaxation, 2 runs (188 atoms): 2,069 to 2,621 s each on 32 vCPUs (Intel Xeon).", "r²SCAN single point, with a search for lower electronic states, in the DFT code (188 atoms): 2,788 s on 32 vCPUs (Intel Xeon).", "RPBE single point, with a search for lower electronic states, in the DFT code (187 atoms): 60 s on one H100.", "PBEsol single point, with a search for lower electronic states, in the DFT code (188 atoms): 6,200 s on 32 vCPUs (Intel Xeon).", "RPBE single point, with a search for lower electronic states, in the DFT code (188 atoms): 2,000 s on 32 vCPUs (AMD EPYC)."]}